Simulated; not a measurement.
{"formula": "BaPtAuZn2", "space_group": "I4mm", "property": "plasma frequency and Fermi velocity", "method": {"name": "r²SCAN", "program": "The DFT code and BoltzTraP2 26.3.1", "known_error": "In our tests on 28 metals, its plasma frequencies missed the measured ones by 13% in the median and were mostly too high, most of all in the magnets Fe and FeSn, at 1.7 and 2.6 times the measured."}, "notes": ["BoltzTraP2 interpolated the bands from 180 irreducible k-points. The sums over the Fermi surface are at 300 K, without spin–orbit coupling. The plasma frequency is Drude's, unscreened. All electrons are taken to have one mean free path λ, which isn't calculated. Correlations that make electrons heavier are left out."], "values": {"plasma_frequency_eV": 5.01, "rms_fermi_velocity_1e5_m_per_s": 7.0, "resistivity_times_mean_free_path_1e-16_ohm_m2": 14.9, "lowest_plasma_frequency_eV": 4.75, "highest_plasma_frequency_eV": 5.14, "resistivity_times_mean_free_path_along_best_axis_1e-16_ohm_m2": 14.2, "resistivity_times_mean_free_path_along_worst_axis_1e-16_ohm_m2": 16.4}, "structure": {"cell": {"a": 4.456, "c": 11.04}, "sites": [["Ba", "2a", 0, 0, 0], ["Pt", "2a", 0, 0, 0.3692], ["Au", "2a", 0, 0, 0.6236], ["Zn", "4b", 0, 0.5, 0.257]], "relaxed_in": "r²SCAN", "starting_structure": "a calculated one from the Open Quantum Materials Database"}, "ground_state": {"method": "r²SCAN", "program": "dft", "energy_above_hull_meV_per_atom": 33, "magnetic_order": "none"}, "notes_on_the_results": {"notes": ["The plasma frequency is 5.14 eV in the ab plane and 4.75 along c, with a root mean square of 5.01. On their own k-mesh, these sums have 0.43 states per eV and atom at the Fermi level.", "The resistivity times λ is 14.2 × 10⁻¹⁶ Ω m² in the ab plane and 16.4 along c, with a harmonic mean of 14.9."]}, "run_times": {"this_property": ["r²SCAN single point with band energies, 3 runs (5 atoms, 400 k-points): from 18 s (bands at 89 k-points) to 37 s (bands at 320 k-points) on 4 vCPUs (AMD EPYC), summing to 82 s.", "BoltzTraP2, band interpolation and Boltzmann transport, 2 runs (5 atoms, 5 bands): 10 s (89 irreducible k-points) and 10 s (180 irreducible k-points) on 4 vCPUs (AMD EPYC).", "Together these used 6.8 vCPU-minutes."]}}